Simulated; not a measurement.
{"formula": "In2Sn2S3", "space_group": "C2/c", "property": "surface energy and work function", "of": {"face": "(2 2 1)", "termination": "half a plane of In4Sn4S2, with S at 0.30 Å beneath it as cut"}, "method": {"name": "r²SCAN+rVV10 on a slab", "program": "dft", "known_error": "In our r²SCAN tests, work functions were 0.2 eV too low on average and up to 0.7 (37 faces of 16 crystals), and five elements' mean surface energies within 21% of measurement; compounds' are untested."}, "notes": ["The surface stress is rough: in our test on one face of a metal, it went from 0.8 to 1.9 N/m with the mesh and the thickness.", "The cut leaves half of one plane on each side, and a face that ends in a whole plane can have very different values.", "The slab is bare and stoichiometric. A learned potential (PET-OMat) chose its cut and starting positions, from which r²SCAN+rVV10 relaxed it. A reconstruction may have been missed, and no other thickness was tried.", "The values leave out spin–orbit coupling."], "caution": "Some of these results are doubtful; see the notes after them.", "values": {"surface_energy_J_per_m2": 0.38, "work_function_eV": null, "tensile_surface_stress_averaged_over_directions_N_per_m": -0.2, "outer_atoms_move_out_from_slab_middle_A": {"In": -0.15, "Sn": 0.0, "S": -0.15}}, "structure": {"cell": {"a": 12.351, "b": 8.176, "c": 7.119, "beta": 103.54}, "sites": [["In", "8f", 0.1056, 0.1302, 0.0661], ["Sn", "8f", 0.1298, 0.3629, 0.4774], ["S", "4e", 0, 0.5757, 0.25], ["S", "8f", 0.2611, 0.4162, 0.1793]], "relaxed_in": "r²SCAN+rVV10", "starting_structure": "a calculated one from the Open Quantum Materials Database", "slab": {"atoms": 56, "thickness_A": 11.6, "surface_cell": {"a": 7.41, "b": 16.42, "gamma": 96.1}}}, "ground_state": {"method": "r²SCAN+rVV10", "program": "dft", "energy_above_hull_meV_per_atom": 131, "magnetic_order": "none"}, "notes_on_the_results": {"notes": ["The crystal has next to no gap, but the slab has one of 0.45 eV, and its Fermi level is taken at the middle of that. So its levels are unreliable, and aren't given as values.", "Relaxing moves In atoms by up to 1.3 Å, so the values are of a face that has rearranged, and may no longer end as it was cut.", "The atoms of so soft a crystal can stay where the learned potential left them, with forces under the limit, so the outer atoms' moves are unsure.", "The cut breaks 3.3 In–S (2.77 to 3.01 Å), 3.3 Sn–S (2.65 to 2.99 Å) and 2.5 In–In (3.33 Å) bonds per nm², besides 6.6 In–Sn (3.43 to 3.45 Å) and 3.3 In–S (3.34 Å) contacts, for the two new faces together.", "Another cut of this face gives 0.41 J/m².", "The remaining notes are on the crystal's structure and ground state.", "The crystal's relaxation moved far from the starting structure.", "The ground state's bands, in r²SCAN+rVV10, touch or overlap only slightly, and that functional can close a real gap."]}, "run_times": {"this_property": ["The learned potential PET-OMat, first guess at the structure, which DFT may not use (14 atoms): 8 s on 4 vCPUs (AMD EPYC).", "The learned potential PET-OMat, screening and relaxations of candidate slabs, 4 runs (at most 112 atoms): from 60 s (1 face) to 6.2 min (15 faces) on 16 vCPUs, summing to 10 min.", "r²SCAN+rVV10 relaxation in a fixed cell, 5 runs (cell with vacuum): from 77 s (56 atoms, 15 k-points, 6 steps) to 3.4 min (42 atoms, 20 k-points, 14 steps) on 16 vCPUs, summing to 12 min.", "r²SCAN+rVV10 single point, 8 runs: from 54 s (14 atoms, 736 k-points) to 3.2 min (56 atoms, 32 k-points, cell with vacuum) on 16 vCPUs (Intel Xeon), summing to 15 min.", "r²SCAN+rVV10 single point with band energies, 3 runs (cell with vacuum): from 80 s to 3.0 min (both of those: 56 atoms, 32 k-points, bands at 17 k-points) on 16 vCPUs, summing to 6.0 min.", "Together these used 12 vCPU-hours.", "These runs were for 5 cuts of its faces together."]}}